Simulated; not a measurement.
{"formula": "Zr2PtCu", "space_group": "P2_1/m", "property": "plasma frequency and Fermi velocity", "method": {"name": "r²SCAN", "program": "The DFT code and BoltzTraP2 26.3.1", "known_error": "In our tests on 28 metals, its plasma frequencies missed the measured ones by 13% in the median and were mostly too high, most of all in the magnets Fe and FeSn, at 1.7 and 2.6 times the measured."}, "notes": ["BoltzTraP2 interpolated the bands from 1020 irreducible k-points. The sums over the Fermi surface are at 300 K, without spin–orbit coupling. The plasma frequency is Drude's, unscreened. All electrons are taken to have one mean free path λ, which isn't calculated. Correlations that make electrons heavier are left out."], "values": {"plasma_frequency_eV": 2.96, "rms_fermi_velocity_1e5_m_per_s": 2.96, "resistivity_times_mean_free_path_1e-16_ohm_m2": 18.4, "lowest_plasma_frequency_eV": 2.72, "highest_plasma_frequency_eV": 3.29, "resistivity_times_mean_free_path_along_best_axis_1e-16_ohm_m2": 15.4, "resistivity_times_mean_free_path_along_worst_axis_1e-16_ohm_m2": 22.1}, "structure": {"cell": {"a": 5.295, "b": 4.25, "c": 6.763, "beta": 104.84}, "sites": [["Zr", "2e", 0.2238, 0.25, 0.4375], ["Zr", "2e", 0.2102, 0.25, 0.9375], ["Pt", "2e", 0.6705, 0.25, 0.2862], ["Cu", "2e", 0.6606, 0.25, 0.7931]], "relaxed_in": "r²SCAN", "starting_structure": "a calculated one from the Alexandria database"}, "ground_state": {"method": "r²SCAN", "program": "dft", "energy_above_hull_meV_per_atom": 0, "magnetic_order": "none"}, "notes_on_the_results": {"notes": ["The plasma frequency is 3.29 eV along b, 2.83 along a and 2.72 normal to the ab plane, with a root mean square of 2.96. On their own k-mesh, these sums have 0.70 states per eV and atom at the Fermi level.", "The resistivity times λ is 15.4 × 10⁻¹⁶ Ω m² along b, 19.0 at 2° from the normal to the bc plane and 22.1 at 2° from c, with a harmonic mean of 18.4."]}, "run_times": {"this_property": ["r²SCAN single point with band energies, 5 runs (8 atoms, 288 k-points): from 10 s (bands at 144 k-points) to 21 s (bands at 1,020 k-points) on 16 vCPUs (AMD EPYC), summing to 77 s.", "BoltzTraP2, band interpolation and Boltzmann transport, 3 runs (8 atoms): from 3 s (6 bands, 144 irreducible k-points) to 8 s (5 bands, 1,020 irreducible k-points) on 4 vCPUs (Intel Xeon), summing to 14 s.", "Together these used 21 vCPU-minutes."]}}